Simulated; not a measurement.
{"formula": "Ba2Au3Zn4In", "space_group": "P-4m2", "property": "optical response and colour of a metal", "method": {"name": "r²SCAN", "program": "dft", "known_error": "In our tests on 21 metals, its reflectance near 633 nm missed the measured one by 4 percentage points in the median, but by 19 to 28 in copper, TiN and AuAl₂, and in an earlier test by 38 in VN."}, "notes": ["The spectrum is that of independent particles, without local fields or spin–orbit coupling. The free electrons' damping isn't calculated, but taken as 0.1 eV. The transitions between bands are smeared by 0.1 eV, and their lifetimes, which would smooth peaks and dips, are left out.", "A reflectance is a flat surface's at normal incidence, and the colour is that of its mirror reflection in daylight. They and ε are means over polarisations. The film is free-standing and has that mean ε, and the sunlight is AM1.5G. The sphere is far smaller than the wavelength, and a value for a range is a mean over photon energy. The dip is the lowest clear local minimum from 390 to 750 nm, and its place is only rough.", "r²SCAN puts the filled d bands of Au too high, so any transitions from them begin too low, in a true metal by some tenths of an eV.", "The lowest plasmon is taken as the first energy at which ε₁ rises through zero with an ε₂ under 2, or under 5 if that zero is sharp. The strongest peak of energy loss can lie far higher. Over 8 eV ε₁ often grazes zero, so the plasmon can be many eV wide, and another zero could have counted. Its energy hasn't been tested against measurement."], "values": {"unscreened_plasma_energy_of_free_electrons_eV": 4.1, "least_unscreened_plasma_energy_over_polarisations_eV": 2.88, "polarisation_of_plasmon_and_onset": "across c", "lowest_plasmon_eV": 9.19, "interband_onset_eV": null, "reflectance_percent": {"450 nm": 59, "550 nm": 64, "633 nm": 67, "650 nm": 66}, "permittivity_at_633_nm": {"ε1": -11, "ε2": 18}, "dip_in_reflectance": {"wavelength_nm": 460, "reflectance_percent": 57}, "interband_ε2": {"0.5 eV": 76, "0.75 eV": 45, "1 eV": 36, "1.25 eV": 32, "1.5 eV": 27, "2 eV": 16, "3 eV": 7.1, "5 eV": 6.1}, "plasmonic_quality_−ε1/ε2_at_633_nm": 0.64, "colour_CIELAB": {"L*": 84, "a*": 0, "b*": 5, "C*": 5}, "sunlight_absorbed_by_an_opaque_piece_percent": 33, "daylight_through_a_10_nm_film_percent": 29, "width_of_hyperbolic_range_eV": 0.0, "absorption_of_a_small_sphere_in_water_um2_per_um3": {"400 to 700 nm": 22, "700 to 1350 nm": 4.5}, "mean_interband_ε2_from_800_to_2500_nm": 39}, "structure": {"cell": {"a": 4.586, "c": 11.03}, "sites": [["Ba", "2g", 0, 0.5, 0.2563], ["Au", "1a", 0, 0, 0], ["Au", "2g", 0, 0.5, 0.6218], ["Zn", "1c", 0.5, 0.5, 0.5], ["Zn", "1d", 0, 0, 0.5], ["Zn", "2g", 0, 0.5, 0.8648], ["In", "1b", 0.5, 0.5, 0]], "relaxed_in": "r²SCAN", "starting_structure": "a calculated one from the Alexandria database"}, "ground_state": {"method": "r²SCAN", "program": "dft", "energy_above_hull_meV_per_atom": 36, "magnetic_order": "none"}, "notes_on_the_results": {"notes": ["The free electrons' plasma energy is 4.10 eV (4.6 across c and 2.9 along c). The plasmon is given for light polarised across c, where the crystal conducts best. That polarisation's ε₁ first rises through zero at 4.55 eV, but with an ε₂ of 5.3 that is too damped to count as a plasmon. The lowest zero that is sharp, or has little loss, is the plasmon at 9.19 eV. By axis, the lowest plasmons are: none under 8 eV (a zero at 4.55 eV is too damped) across c and 7.36 eV (a zero at 0.69 eV is too damped) along c.", "Up to 8 eV, the mean ε₂ of the transitions between bands has a local peak of 6.6 at 4.8 eV. For light polarised across c, the ε₂ of the transitions between bands is already over 1 at 0.3 eV, the lowest energy that is looked at, so no onset is given. A clear window, in which it stays under 1 just above the plasmon, is looked for only where the plasmon lies under 5 eV.", "Between 0.5 and 5 eV, a small sphere of it in water absorbs with its most prominent peak at 3.64 eV, where its cross-section for each volume is 85 μm² per μm³ and ε is −3.0 + 3.5i for the polarisation that absorbs most. The sphere's plasmon needs ε₁ near −3.5 and a small ε₂.", "From 7.36 eV to 8 eV, the highest that is looked at, ε₁ is negative for one polarisation and positive for another, and that is the widest of several such stretches. But to count as hyperbolic it has to be larger in size than ε₂ in both, and no such range is 0.05 eV wide. Within that stretch it comes nearest at 7.76 eV, where ε is −0.24 + 2.2i across c and 0.19 + 2.2i along c."]}, "run_times": {"this_property": ["r²SCAN single point with independent-particle optics (10 atoms, 256 k-points, 128-point k-mesh for the optics, 148 bands, k·p interpolation between the k-points): 2.5 min on 4 vCPUs (AMD EPYC)."]}}